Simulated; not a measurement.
{"formula": "Sc3CrAl3Si2", "space_group": "P-62m", "property": "relaxed structure and formation energy", "method": {"name": "r²SCAN", "program": "dft", "known_error": "On magnetic metals in our tests, it missed measured formation enthalpies by 0.08 eV per atom and volumes by 2% on average. Its competing phases and elements may have used any of our builds. Put on one zero, their energies agreed within 0.13 meV per atom in nine of ten, but about one magnetic run in fifty ended in another state."}, "notes": ["A learned potential took the relaxation's first steps, and DFT finished it. No distortion of lower symmetry was looked for, except any that an order of spins or orbitals brings, so the crystal may be unstable against one.", "The hull is built from a list of measured and predicted phases of these elements, in the same method. Most of those were relaxed by a learned potential and then loosely by DFT, which in a few left the potential's cell as it was.", "In our tests the cohesive energies of 22 transition metals missed by 0.4 eV per atom on average, and a compound carries its elements' errors in proportion.", "The states at the Fermi level are averaged over about 0.1 eV.", "Our list of phases has no other structure of this formula, so none was compared.", "r²SCAN puts the magnetic metals Cr, Fe and Co too low in energy beside many of their compounds, so one that has been made can seem unstable, most of all where that element is among its competing phases. In our tests, the formation energies of CoSb, Co₂P, Zr₂Co, HfCo₂, FeGe, FeSi and Cr₃Si lay about 0.1 to 0.2 eV per atom above measured ones, but those of Pt's alloys with Cr or Fe (CrPt₃, FePt, FePt₃ and Fe₃Pt) lay about as far below.", "r²SCAN can give a metal moments that are too large, or that the real one lacks, and can choose the wrong order."], "caution": "Some of these results are doubtful; see the notes after them.", "values": {"formation_energy_eV_per_atom": -0.59, "energy_above_hull_meV_per_atom": 25, "cohesive_energy_eV_per_atom": 4.55, "band_gap_eV": 0.0, "states_at_fermi_level_per_eV_per_atom": 0.3, "unenhanced_sommerfeld_coefficient_mJ_per_K2_per_mol_of_atoms": 0.71, "density_g_per_cm3": 3.47, "volume_Å3_per_atom": 17.24, "magnetic_order": "antiferromagnetic", "kind_of_order_is_decided_in_this_method": false, "net_moment_μB_per_formula_unit": 0.0, "dimensions_of_bonding": 3, "is_polar": false, "nearest_neighbours_Å": {"Al–Si": 2.55, "Cr–Al": 2.61, "Sc–Cr": 2.8}, "neighbours": {"Sc": "1 Cr at 2.80 Å, 4 Si at 2.84 Å, 6 Al (2 at 3.00 and 4 at 3.18 Å) and 4 Sc at 3.43 Å", "Cr": "6 Al at 2.61 Å and 3 Sc at 2.80 Å", "Al": "2 Si at 2.55 Å, 2 Cr at 2.61 Å, 2 Al at 2.81 Å and 6 Sc (2 at 3.00 and 4 at 3.18 Å)", "Si": "3 Al at 2.55 Å and 6 Sc at 2.84 Å"}, "shortest_distances_of_other_pairs_Å": {"Si–Si": 3.82}, "lowest_mixture_of_other_formulas": [{"formula": "ScSi", "space_group": "Cmcm", "share_of_atoms": 0.444, "formation_energy_eV_per_atom": -0.87, "structure_is_from": "the Materials Project"}, {"formula": "ScAl2", "space_group": "Fd-3m", "share_of_atoms": 0.333, "formation_energy_eV_per_atom": -0.53, "structure_is_from": "the Materials Project"}, {"formula": "CrAl", "space_group": "Pm-3m", "share_of_atoms": 0.222, "formation_energy_eV_per_atom": -0.232, "structure_is_by_analogy": true}], "energy_above_that_mixture_meV_per_atom": 25}, "structure": {"cell": {"a": 6.624, "c": 4.083}, "sites": [["Sc", "3f", 0.4221, 0, 0], ["Cr", "1a", 0, 0, 0], ["Al", "3g", 0.7548, 0, 0.5], ["Si", "2d", "1/3", "2/3", 0.5]], "relaxed_in": "r²SCAN", "before_relaxation": {"source": "a calculated one from the Alexandria database", "space_group": "P-62m", "cell": {"a": 6.637, "c": 4.067}, "sites": [["Sc", "3f", 0.4216, 0, 0], ["Cr", "1a", 0, 0, 0], ["Al", "3g", 0.7566, 0, 0.5], ["Si", "2d", "1/3", "2/3", 0.5]]}}, "notes_on_the_results": {"notes": ["The formation energy is relative to hcp Sc (ferromagnetic in r²SCAN, unlike the real metal; the moments lower that metal by about 40 meV per Sc atom), antiferromagnetic bcc Cr, fcc Al and diamond Si.", "The magnetic order is undecided, since the lowest states are too close to rank with confidence."]}, "run_times": {"relaxation_and_ground_state": ["The learned potential PET-OMat, first guess at the structure, which DFT may not use (9 atoms): 10 s on 4 vCPUs (AMD EPYC).", "r²SCAN single point, 6 runs (9 atoms): from 9 s (360 k-points, light settings) to 30 s (768 k-points, spin-polarised) on 4 vCPUs, summing to 1.7 min.", "r²SCAN single point, 7 runs (spin-polarised): from 10 s (18 atoms, 180 k-points, light settings) to 52 s (36 atoms, 120 k-points, light settings) on 16 vCPUs (AMD EPYC), summing to 2.7 min.", "r²SCAN relaxation, 2 runs (spin-polarised, 5 steps): 13 s (9 atoms, 324 k-points) and 21 s (18 atoms, 120 k-points) on 16 vCPUs (AMD EPYC).", "r²SCAN single point with band energies (18 atoms, 384 k-points, bands at 147 k-points, spin-polarised): 46 s on 16 vCPUs (Intel Xeon).", "Together these used 71 vCPU-minutes."]}}